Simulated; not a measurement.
{"formula": "GaOF", "space_group": "Fddd", "property": "refractive index and optical absorption", "method": {"name": "r²SCAN by independent particles, moved to HSE06's gap, without excitons, local fields, phonons or spin–orbit coupling", "program": "dft", "known_error": "In our tests on 54 crystals with direct gaps over 1.2 eV, it missed the refractive index measured below the gap by 3% on average, while Abbe numbers were about a quarter too high, and absorption near the edge was often only half the measured."}, "notes": ["The remaining notes are on the crystal's structure and ground state.", "The gap in r²SCAN is typically 20 to 30% too narrow, by our tests."], "caution": "The crystal's structure or ground state is in some doubt; see the notes after the results.", "structure": {"origin_choice": 2, "cell": {"a": 6.645, "b": 7.547, "c": 9.348}, "sites": [["Ga", "16f", 0.125, 0.4234, 0.125], ["O", "16g", 0.125, 0.125, 0.4869], ["F", "16c", 0, 0, 0]], "relaxed_in": "r²SCAN", "starting_structure": "a calculated one from the Open Quantum Materials Database"}, "values": {"refractive_index_at_long_wavelengths": 1.77, "electronic_permittivity": 3.12, "refractive_index_at_589_nm": 1.79, "refractive_index_at_589_nm_by_polarisation": {"along a": 1.77, "along b": 1.79, "along c": 1.79}, "birefringence_at_long_wavelengths": 0.021, "birefringence_at_589_nm": 0.021, "abbe_number": 52, "onset_of_direct_absorption_at_1_per_μm_eV": 4.62, "onset_above_band_gap_eV": 0.3, "onset_of_direct_absorption_at_10_per_μm_eV": 6.1, "direct_absorption_at_589_nm_per_μm": 0, "efficiency_of_an_ideal_solar_cell_0.5_μm_thick_by_direct_absorption_percent": 0.0}, "ground_state": {"method": "r²SCAN", "program": "dft", "energy_above_hull_meV_per_atom": 86, "magnetic_order": "none"}, "notes_on_the_results": {"notes": ["Every transition is moved up by 1.09 eV, which makes the least direct gap 4.32 eV, as in HSE06. That is also its band gap.", "The transition across r²SCAN's least direct gap, at Γ, is weak: its Kane energy 2|p|²/m is 0.94 eV, as a mean over polarisations (0.00 along a, 2.8 along b and 0.00 along c). The first transition at that point whose mean Kane energy is 1 eV or more lies 1.17 eV higher.", "Direct absorption that is under 1 per μm, but can still matter in a thick piece, begins at the least direct gap of 4.32 eV.", "Some polarisation reaches 1 per μm at 4.37 eV, and at 5.48 eV all of them do, a spread of 1.10 eV. By axis, it is first reached at 4.67 eV along a, 4.37 eV along b and 5.48 eV along c.", "Up to 11 eV, the mean ε₂, smoothed by 0.1 eV, has a peak of 2.5 at 9.6 eV.", "The onsets share the error of HSE06's gap. In our tests on crystals other than halides to which it gave 4 to 6 eV, HSE06 missed 14 measured band gaps by 0.4 eV on average, nearly always too narrow, and 28 edges of absorption by as much, either way.", "The remaining notes are on the crystal's structure and ground state.", "Another structure of this formula, one from OQMD in space group P4_12_12, lies 72 meV per atom below the crystal."]}, "run_times": {"this_property": ["HSE06 single point with band energies (12 atoms, 45 k-points, bands at 2 k-points): 11 s on 16 vCPUs (Intel Xeon).", "r²SCAN single point with independent-particle optics (12 atoms, 144 k-points, 36-point k-mesh for the optics, 82 bands, k·p interpolation between the k-points): 48 s on 4 vCPUs (Intel Xeon).", "r²SCAN single point with independent-particle optics (12 atoms, 144 k-points, 1 k-point for the optics, 18 empty bands): 13 s on 4 vCPUs (Intel Xeon).", "Together these used 7.0 vCPU-minutes."]}}